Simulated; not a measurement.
{"formula": "KCu2VS4", "space_group": "Ama2", "property": "effective masses", "method": {"name": "r²SCAN without spin–orbit coupling or phonons, as the bare bands' conductivity masses, averaged over each edge's carriers at 300 K", "program": "The DFT code and BoltzTraP2 26.3.1"}, "notes": ["A carrier's mass is the harmonic mean over directions.", "The distance to the next band is the least at one k-point, among the states within 0.1 eV of the edge.", "Coordinates of k are in the reciprocal axes of the conventional cell.", "The remaining notes are on the crystal's structure and ground state.", "r²SCAN puts Cu's and Ag's filled d levels too high, so such a compound's gap is typically 0.6 to 1.1 eV too narrow, and can close."], "caution": "Some of these results are doubtful; see the notes after them.", "structure": {"cell": {"a": 7.345, "b": 17.975, "c": 5.368}, "sites": [["K", "4b", 0.25, 0.1822, 0], ["Cu", "4a", 0, 0, 0.2585], ["Cu", "4b", 0.25, 0.393, 0.2407], ["V", "4b", 0.25, 0.3906, 0.741], ["S", "4b", 0.25, 0.2938, 0.5049], ["S", "4b", 0.25, 0.4923, 0.5063], ["S", "8c", 0.0072, 0.3915, 0.976]], "relaxed_in": "r²SCAN", "starting_structure": "a calculated one from the Materials Project"}, "values": {"electron_mass_mₑ": 4.5, "electron_masses_by_direction_mₑ": {"along c": 2.6, "along b": 5.3, "along a": 12}, "electron_density_of_states_mass_mₑ": 5.6, "effective_density_of_conduction_states_at_300_K_per_cm3": 3.3e+20, "conduction_bottom_at": "Γ", "distance_to_the_next_conduction_band_eV": 0.0, "hole_mass_mₑ": 1.7, "hole_masses_by_direction_mₑ": {"along a": 1.3, "along c": 1.3, "along b": 3.5}, "hole_density_of_states_mass_mₑ": 2.4, "effective_density_of_valence_states_at_300_K_per_cm3": 9.6e+19, "valence_top_at": "zone-boundary point k = (0, 0.5, 0.5)", "distance_to_the_next_valence_band_eV": 0.0}, "ground_state": {"method": "r²SCAN", "program": "dft", "energy_above_hull_meV_per_atom": 0, "magnetic_order": "none"}, "notes_on_the_results": {"notes": ["The gap of these bands, 1.25 eV, is well under HSE06's with spin–orbit coupling, 2.10, so their edges may be other states than the real ones, or have other shapes."], "on_the_method": {"known_error": "We have no test on bands as narrow as its electrons', whose masses depend strongly on the functional, and whose real carriers often hop as small polarons."}}, "run_times": {"this_property": ["r²SCAN single point with band energies, 5 runs (16 atoms, 36 k-points): from 15 s (bands at 40 k-points) to 47 s (bands at 320 k-points) on 16 vCPUs (AMD EPYC), summing to 3.0 min.", "BoltzTraP2, band interpolation and Boltzmann transport (16 atoms, 8 bands, 487 irreducible k-points): 6 s on 4 vCPUs (AMD EPYC).", "Together these used 49 vCPU-minutes."]}}